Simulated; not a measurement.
{"formula": "ZnP2", "space_group": "P4_32_12", "property": "core-level binding energy in X-ray photoemission", "of": {"line": "P 2p3/2"}, "method": {"name": "HSE06 without the valence electrons' spin–orbit coupling, with a core electron taken out of one atom in a supercell of 96 atoms, and the valence electrons relaxed (ΔSCF)", "program": "dft", "known_error": "In our tests without moments, this calculation in HSE06 missed 25 measured lines of B to Ti by 0.45 eV on average, mostly on the low side."}, "notes": ["The hole leaves the supercell charged. The DFT code adds 0.15 eV for its periodic images, with the electrons' permittivity of 8.5 to 9.2 that it gives in r²SCAN.", "Counted from the valence band's top, an energy tells as much of that top as of the atom's charge, and a spectrum that is counted from the Fermi level would lie higher.", "The sites of P are numbered as the structure lists them, and a value without a site is the mean over its atoms.", "The energies are the calculation's own, with no measured line to set their scale. In the supercell, the DFT code's search for a lower state of the electrons was off. Satellites, vibrations and surfaces are left out.", "The remaining notes are on the crystal's structure and ground state.", "The gap in r²SCAN is typically 20 to 30% too narrow, by our tests."], "structure": {"cell": {"a": 5.059, "c": 18.432}, "sites": [["Zn", "8b", 0.1374, 0.3457, 0.1991], ["P", "8b", 0.0087, 0.0178, 0.374], ["P", "8b", 0.1808, 0.6967, 0.441]], "relaxed_in": "r²SCAN", "starting_structure": "a measured one from the Crystallography Open Database"}, "values": {"binding_energy_from_the_valence_band_top_eV": 128.46, "binding_energy_from_the_valence_band_top_by_site_eV": {"P1": 128.4, "P2": 128.53}, "counted_from": "the valence band's top"}, "ground_state": {"method": "r²SCAN", "program": "dft", "energy_above_hull_meV_per_atom": 0, "magnetic_order": "none"}, "notes_on_the_results": {"notes": ["The same calculation in plain r²SCAN gives a mean of 130.59 eV. Part of that difference is the core's own, and alike in all of the element's crystals."]}, "run_times": {"this_property": ["HSE06 single point (24 atoms, 16 k-points): 33 s on 16 vCPUs (AMD EPYC).", "r²SCAN DFPT permittivity and Born charges with their ground state (24 atoms, 36 k-points, further k-points of its own for the field's response): 74 s on 16 vCPUs (AMD EPYC).", "pydefect, image-charge correction: 2 s on 4 vCPUs (AMD EPYC).", "HSE06 ΔSCF core-level binding energy from a ground state and a spin-polarised core-hole run, 2 runs (96 atoms, 4 k-points): 1.7 to 2.2 h each on 32 vCPUs (Intel Xeon).", "r²SCAN single point (24 atoms, 16 k-points): 11 s on 4 vCPUs (AMD EPYC).", "r²SCAN ΔSCF core-level binding energy from a ground state and a spin-polarised core-hole run, 2 runs (96 atoms, 4 k-points): 2.6 to 2.9 min each on 16 vCPUs (AMD EPYC).", "Together these used 125 vCPU-hours."]}}